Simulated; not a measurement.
{"property": "capture of carriers at a defect's level", "host": "wurtzite AlN", "formula": "AlN", "space_group": "P6_3mc", "defect": "Be on a site of Al next to Mg on a site of Al", "symbol": "Be_Al–Mg_Al", "level": "(0/-1)", "method": "Every value is calculated by DFT, and not measured, in our plane-wave PAW DFT code. Each is under its method's name: the screened hybrid HSE06; DD-r²SCAN, which is r²SCAN with a share of 1/ε∞ = 0.236 of unscreened exact exchange; the middle-range hybrid HISS; or plain r²SCAN, whose gap is too narrow. The cell has 160 sites, on r²SCAN's lattice, with one mean-value k-point and smooth cutoffs centred on 480 eV (HSE06 and HISS) and 510 eV (DD-r²SCAN and r²SCAN). Each charge's start came from a search of many sites, shapes and spins in r²SCAN and HSE06, on an earlier build. HSE06 relaxed those starts. To find two states that a downhill path joins, one charge's structure is then given the other charge and relaxed. Each method relaxed both states at those spins, and followed each along the line through the minima, with closed shells kept unpolarised. Lower electronic states were searched for at both minima's structures, and not at the other points. The points take a looser SCF tolerance than the default, which moved a test's energy by under 0.2 meV. Where the carrier leaves its orbital on the defect, the difference of the two curves is extended as a straight line. Levels have Kumagai and Oba's correction (Phys. Rev. B 89, 195205), and count from that method's own band edges. The ions beyond the cell are added, as a second vibration that a point charge displaces, to the relaxation energies, Huang–Rhys factors, light, barriers and cross-sections. Cross-sections follow Alkauskas, Yan and Van de Walle (Phys. Rev. B 90, 075202), on each method's anharmonic curves. All take HSE06's electron–phonon coupling with the bands within 26 meV of the edge, uncorrected for the cell's charge, and a point charge's Sommerfeld factor at HSE06's harmonic mean mass. That analysis is by our own code. There is no spin–orbit coupling, dispersion term, vibrational entropy or narrowing of the gap by vibrations.", "lab_check": {"result": "This kind missed most of the marks that were set before it was compared with measurements. Only its levels passed. The figures are HSE06's, mostly for Si, Ge and GaN, and no gate oxide or silicon nitride was checked.", "levels": "Passed in HSE06 and DD-r²SCAN, and missed in the other two. 55 of 57 were found, and missed by 0.13 eV on average (10% of the gap), and by up to 0.67. DD-r²SCAN's missed by 0.13, HISS's by 0.18 and r²SCAN's by 0.28. Differences within a host missed by 0.14 eV, which is 90% of their mean size, though those over 0.2 eV had the right sign in 93% of pairs. The only three in oxides (Ga₂O₃ and ZnO) were all about 0.4 eV too shallow (34 to 71% of their depth). HSE06's gaps of GaN and AlN are 8% too narrow, and the other hybrids' 5 to 16% too wide. Oxides' gaps may be further off.", "relaxation_energies": "Missed. 20 were too large by 0.17 eV on average (53% of the measured mean), as an offset and not a factor, and the other hybrids' were larger still. In GaN about 0.07 eV of that comes from how the measured ones are defined. Changes within a host were good to 28%, and those over 0.1 eV had the right sign in 96% of pairs. Ten phonon energies were 37% too low, largely as they leave out the ions beyond the cell.", "light": "Missed. All 16 energies were too low, by 0.45 eV on average (17%; DD-r²SCAN's missed by 12% and HISS's by 11%) and by up to 1.3 in ZnO, though changes over 0.2 eV within a host all had the right sign. Ten widths in GaN were within 11% on average, but their order was unreliable.", "cross_sections": "Missed badly. 30 of 44 got a value. The 16 that release under three times their relaxation energy were off by a median factor of 10, and by up to 10⁵. The other 14 were off by a median factor of about 6,000, and by up to 10¹⁰ or more, nearly all too low, as were all 7 at attractive centres.", "barriers": "Missed. The cross-sections' own had a value for only 11, which missed by 0.02 eV on average, or as much as their size. Of the 16 classical barriers on the curves, 8 were under 0.1 eV, and the rest were 0.12 to 2.3 eV. So a high barrier or a small cross-section here doesn't show that the real capture is slow."}, "known_error": "A random sample, of 69 levels of 25 defects, was repeated in HSE06 in a cell about twice as large, at one k-point. In gaps over 2 eV the levels moved by 0.3% of the gap on average, the relaxation energies by 1.5% of their mean and the barriers by 5% of theirs. In narrower gaps those were 1.3%, 7% and 27%, the last mostly in a few cases. Cross-sections typically moved under twofold, but at worst by over 10⁵ (in Ge). By the later, fuller set of those repeats, about one in nine distances between the minima, and one in seven Huang–Rhys factors, moved by 10% or more. Searching 26 crossings in all coordinates changed their barriers by about 20% of their mean, and lowered 5 by over 0.1 eV. In a small cell, VASP's HSE06 repeated 172 sums of the two relaxation energies to 0.3% of their mean in the wider gaps, and to 0.5% in the narrower. In one more it ended in another electronic state, and was 55% higher. A barrier that rests on an extended curve is rough. Searching 61 defects again, with three times the random moves, found a lower state at 7 of their 183 stable charges (4%).", "definitions": "Q is the mass-weighted distance along the straight line from the higher charge's minimum (x = 0) to the lower's (x = 1). A charge's relaxation energy is its energy at the other's structure above its own minimum. Its phonon energy is from the cell's curvature along Q about that minimum, and its Huang–Rhys factor counts the phonons in its relaxation. A barrier on the curves is the least classical energy at which the two states meet, with the carrier at its band's edge. Tunnelling or a crossing off the line can make a real activation energy far lower, and a repulsive centre's field adds to it. Marcus's is (released − λ)²/4λ, for the mean relaxation energy λ, where the two are within twofold. A capture is inverted if it releases more than the final charge's relaxation energy. Light's energies are vertical ones, between the level and that band's edge. They're given where they lie in the gap and both charges keep the carrier on the defect, and don't show that it glows. A width is at half height, for a Gaussian. It takes one vibration along the line for all those in the cell, and so is narrower than they would give wherever soft and stiff ones both take part. A cross-section is for direct capture by many phonons alone, into one final structure, and is the coefficient over √(3kT/m), with the density-of-states mass. It leaves out capture through excited or hydrogen-like states, other vibrations, Auger capture and light, so a real one can be far larger. The carrier is taken to be in its band, though many oxides trap holes by themselves. A host's atom between the sites, with an empty site beside it, has sometimes just swung aside by about 1 Å, with its bonds whole. A small v is a vacancy.", "notes_with_values_in_HSE06_unless_they_name_another_method": ["Some of these results are doubtful; see the notes after them."], "band_gap_eV": {"HSE06": 5.59, "DD-r²SCAN": 6.65, "HISS": 6.62, "r²SCAN": 4.91}, "level_above_valence_band_eV": {"HSE06": 0.52, "DD-r²SCAN": 1.0, "HISS": 0.97, "r²SCAN": 0.18}, "distance_between_the_minima_u½Å": {"HSE06": 1.08, "DD-r²SCAN": 1.19, "HISS": 1.93, "r²SCAN": 0.6}, "longest_move_of_an_atom_Å": {"HSE06": 0.11, "DD-r²SCAN": 0.12, "HISS": 0.31, "r²SCAN": 0.06}, "part_of_each_relaxation_energy_from_ions_beyond_the_cell_eV": 0.2, "states": [{"charge": 0, "net_spin_μB": 2, "structure_in_HSE06": "One Be lies on a 4-fold site of Al, with 4 N at 1.79 to 1.85 Å. One Mg lies on a 4-fold site of Al, with 4 N at 1.99 to 2.13 Å. Those two atoms are 3.13 Å apart.", "relaxation_is_a_rough_one_from_an_extended_curve_in": "HSE06 and r²SCAN", "relaxation_energy_eV": {"HSE06": 0.54, "DD-r²SCAN": 0.67, "HISS": 0.89, "r²SCAN": 0.29}, "phonon_energy_meV": {"HSE06": 53, "DD-r²SCAN": 57, "HISS": 49, "r²SCAN": 40}, "Huang_Rhys_factor": {"HSE06": 8.2, "DD-r²SCAN": 10.0, "HISS": 16.0, "r²SCAN": 3.9}}, {"charge": -1, "net_spin_μB": 1, "structure_in_HSE06": "One Be lies on a 4-fold site of Al, with 4 N at 1.79 to 1.85 Å. One Mg lies on a 4-fold site of Al, with 4 N at 1.98 to 2.21 Å. Those two atoms are 3.14 Å apart.", "relaxation_energy_eV": {"HSE06": 0.73, "DD-r²SCAN": 0.87, "HISS": 0.98, "r²SCAN": 0.37}, "phonon_energy_meV": {"HSE06": 64, "DD-r²SCAN": 65, "HISS": 57, "r²SCAN": 64}, "Huang_Rhys_factor": {"HSE06": 10.0, "DD-r²SCAN": 12.0, "HISS": 15.0, "r²SCAN": 4.4}}], "electron_capture": {"reaction": "Be_Al–Mg_Al(0) + e⁻ → Be_Al–Mg_Al(-1)", "centre": "neutral", "energy_released_eV": {"HSE06": 5.08, "DD-r²SCAN": 5.65, "HISS": 5.65, "r²SCAN": 4.73}, "barrier_rests_on_an_extended_curve_in": "HSE06, DD-r²SCAN and r²SCAN", "barrier_on_the_curves_eV": {"HSE06": "over 2.5", "DD-r²SCAN": "over 2.5", "HISS": "over 2.5", "r²SCAN": "over 2.5"}, "Marcus's_barrier_eV": {"HSE06": "over 2.5", "DD-r²SCAN": "over 2.5", "HISS": "over 2.5", "r²SCAN": "over 2.5"}, "emitted_light_eV": {"HSE06": 4.34, "DD-r²SCAN": 4.78, "HISS": 4.67, "r²SCAN": 4.36}, "its_width_at_0_K_eV": {"HSE06": 0.56, "DD-r²SCAN": 0.6, "HISS": 0.51, "r²SCAN": 0.46}, "absorbed_light_that_frees_the_carrier_eV": {"DD-r²SCAN": 6.32, "HISS": 6.54}, "doubts_on_the_cross_section": "In HSE06 the capture releases over three times its relaxation energy, where one vibration gives far too little, and other routes usually take over.", "direct_multiphonon_cross_section_at_300_K_cm²": {"HSE06": "under 1e-24", "DD-r²SCAN": "under 1e-24", "r²SCAN": "under 1e-24"}, "in_HSE06": {"coupling_eV_per_u½Å": 0.0096, "coupling_taken_at": "Be_Al–Mg_Al(0)", "Sommerfeld_factor_at_300_K": 1.0}}, "hole_capture": {"reaction": "Be_Al–Mg_Al(-1) + h⁺ → Be_Al–Mg_Al(0)", "centre": "attractive", "energy_released_eV": {"HSE06": 0.52, "DD-r²SCAN": 1.0, "HISS": 0.97, "r²SCAN": 0.18}, "barrier_rests_on_an_extended_curve_in": "HSE06, DD-r²SCAN, HISS and r²SCAN", "barrier_on_the_curves_eV": {"HSE06": 0.0, "DD-r²SCAN": 0.04, "HISS": 0.0, "r²SCAN": 0.01}, "Marcus's_barrier_eV": {"HSE06": 0.01, "DD-r²SCAN": 0.02, "HISS": 0.0, "r²SCAN": 0.02}, "emitted_light_eV": {"DD-r²SCAN": 0.32, "HISS": 0.08}, "absorbed_light_that_frees_the_carrier_eV": {"HSE06": 1.25, "DD-r²SCAN": 1.87, "HISS": 1.95, "r²SCAN": 0.55}, "doubts_on_the_cross_section": "A value over 2.7e-14 cm² passes what s-wave scattering allows at 300 K, so it only shows that the capture is very fast.", "direct_multiphonon_cross_section_at_300_K_cm²": {"HSE06": 6e-14, "DD-r²SCAN": 3.6e-14, "r²SCAN": 1.8e-14}, "its_range_among_the_hybrids_in_decades": 0.2, "in_HSE06": {"coupling_eV_per_u½Å": 0.031, "coupling_taken_at": "Be_Al–Mg_Al(0)", "Sommerfeld_factor_at_300_K": 16.0, "coefficient_at_300_K_cm³_per_s": 5.5e-07, "cross_section_cm²": {"150 K": 1.2e-13, "450 K": 3.7e-14}, "its_activation_energy_near_300_K_eV": -0.03}}, "agreement_between_methods": {"the_level_lies": {"in the gap's lower half": "HSE06, DD-r²SCAN, HISS and r²SCAN"}, "the_lower_barrier_on_the_curves_is": {"the hole's": "HSE06, DD-r²SCAN, HISS and r²SCAN"}, "the_electron's_capture_is": {"inverted": "HSE06, DD-r²SCAN, HISS and r²SCAN"}, "the_hole's_capture_is": {"not inverted": "HSE06 and r²SCAN", "inverted": "DD-r²SCAN and HISS"}, "range_of_λ_among_the_hybrids_as_percent_of_its_mean": 38}, "atoms_in_HSE06": {"orbital_that_takes_the_carrier": "By Löwdin's projections at x = 0.5 and one k-point, which can make like atoms differ, it has 50% on N7 (mostly p), 7% on N6 (mostly p), 7% on N9 (mostly p), 5% on N10 (mostly p) and 5% on N5 (mostly p), and 5% on the half of the atoms that is furthest from the defect.", "bonds_and_near_distances_that_change_most_Å_from_0_to_-1": ["N7–Mg1 2.123 → 1.981", "N4–Mg1 2.133 → 2.205", "Al3–N7 1.919 → 1.848", "N7–Al1 1.909 → 1.840", "N7–Al2 1.909 → 1.841", "N8–Al1 1.880 → 1.916"], "columns": "atom | place at x = 0, in Å from the defect's middle | move to x = 1, in Å | moments at x = 0 and 1, in μB | Bader charges likewise", "nearest_atoms": ["Be1 | 0.81 0.47 1.25 | -0.01 -0.01 0.00 | 0.02 0.01 | 1.72 1.72", "Mg1 | -0.81 -0.47 -1.25 | 0.03 0.02 -0.05 | 0.09 0.04 | 1.68 1.68", "N1 | 0.73 2.16 0.68 | 0.01 0.00 0.00 | 0.00 0.00 | -2.48 -2.48", "N2 | 2.24 -0.45 0.68 | 0.00 0.01 0.00 | 0.00 0.00 | -2.48 -2.48", "N3 | 0.70 0.41 3.08 | 0.01 0.00 0.01 | 0.14 0.11 | -2.35 -2.38", "N4 | -0.76 -0.43 0.89 | 0.00 0.00 0.02 | 0.58 0.60 | -1.91 -1.89", "N5 | -0.81 -2.37 -1.85 | -0.02 -0.02 0.00 | 0.06 0.02 | -2.42 -2.45", "N6 | -2.46 0.49 -1.85 | -0.02 -0.01 0.00 | 0.07 0.02 | -2.41 -2.45", "N7 | 0.92 0.53 -1.94 | -0.08 -0.04 0.04 | 0.58 0.01 | -1.91 -2.46", "Al1 | 2.33 -0.51 -1.18 | -0.06 0.06 -0.03 | 0.02 0.00 | 2.48 2.48", "Al2 | 0.73 2.28 -1.19 | 0.02 -0.08 -0.03 | 0.02 0.00 | 2.48 2.48", "Al3 | 0.74 0.43 -3.84 | 0.01 0.00 0.11 | 0.02 0.00 | 2.48 2.48", "N8 | 2.28 -2.27 -1.83 | 0.00 0.01 0.00 | 0.00 0.00 | -2.48 -2.48", "N9 | 3.83 0.42 -1.84 | 0.02 0.00 0.01 | 0.06 0.00 | -2.44 -2.49", "N10 | 2.28 3.11 -1.84 | 0.01 0.02 0.01 | 0.05 0.00 | -2.45 -2.48"]}, "curves_in_HSE06": {"columns": "x | Q in u½Å | the cell's energy in eV above its own minimum, of Be_Al–Mg_Al(0) | of Be_Al–Mg_Al(-1). Brackets mark a point that the curve leaves out, as one charge's electrons are changing their state there or before it, and a dash one that wasn't obtained.", "points": ["-2.52 | -2.72 | 2.586 | –", "-1.83 | -1.98 | 1.393 | –", "-1.20 | -1.30 | 0.601 | –", "-0.60 | -0.65 | 0.151 | (1.175)", "0.00 | 0.00 | 0.000 | 0.532", "0.25 | 0.27 | 0.024 | 0.307", "0.50 | 0.54 | 0.093 | 0.140", "0.75 | 0.81 | 0.196 | 0.036", "1.00 | 1.08 | (0.299) | 0.000", "1.50 | 1.62 | (0.488) | 0.149", "1.99 | 2.15 | – | 0.613", "2.49 | 2.68 | – | 1.414", "2.99 | 3.22 | – | 2.616"]}, "host_crystal": {"primitive_cell_Å": ["3.1071 0.0000 0.0000", "-1.5536 2.6908 0.0000", "0.0000 0.0000 4.9789"], "supercell_matrix": [[-4, 0, 0], [1, -2, 2], [2, 5, 0]], "nearest_image_Å": 12.4, "means_over_directions_in_r²SCAN": {"optical_permittivity": 4.24, "static_permittivity": 8.23, "mean_longitudinal_optical_phonon_meV": 113}, "masses_of_one_band_and_valley_in_HSE06": {"electron": {"density_of_states": 0.3, "harmonic_mean": 0.3}, "hole": {"density_of_states": 1.6, "harmonic_mean": 0.64}}}, "notes_on_the_results": {"notes_with_values_in_HSE06_unless_they_name_another_method": ["This Be_Al–Mg_Al(0) lies 0.24 eV above the lowest that was found at that charge, and so is metastable. The level between the two charges' lowest states is at 0.76 eV from the valence band's edge.", "In DD-r²SCAN the carrier changes its orbital on the defect between the minima. The curves keep to one orbital, so barriers beyond that change are less sure.", "In HISS an atom ended over 0.25 Å from its start, so the values are for another structure than HSE06's."]}, "run_times": ["HSE06 relaxation and search for lower electronic states in our DFT code, 4 runs (160 atoms): 22 to 31 s each on one H100.", "HSE06 in our DFT code: both charges' relaxations, the points of both curves, and the searches for lower electronic states (160 atoms): 143 s on one H100.", "HSE06 relaxation of the perfect supercell, and band edges in the primitive cell, in our DFT code (160 atoms): 16 s on one H200.", "HSE06 electron–phonon couplings with the band edges in our DFT code (160 atoms): 115 s on one H100.", "DD-r²SCAN in our DFT code: both charges' relaxations, the points of both curves, and the searches for lower electronic states (160 atoms): 194 s on one H100.", "DD-r²SCAN relaxation of the perfect supercell, and band edges in the primitive cell, in our DFT code (160 atoms): 17 s on one H200.", "HISS in our DFT code: both charges' relaxations, the points of both curves, and the searches for lower electronic states (160 atoms): 212 s on one H100.", "HISS relaxation of the perfect supercell, and band edges in the primitive cell, in our DFT code (160 atoms): 34 s on one H200.", "r²SCAN in our DFT code: both charges' relaxations, the points of both curves, and the searches for lower electronic states (160 atoms): 735 s on 32 vCPUs (AMD EPYC 9755).", "r²SCAN relaxation of the perfect supercell, and band edges in the primitive cell, in our DFT code (160 atoms): 12 s on one H200."]}